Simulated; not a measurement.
{"formula": "La3Rh2IrSn3", "space_group": "P-62m", "property": "electric field gradients and quadrupole couplings", "method": {"name": "r²SCAN", "program": "dft", "known_error": "These runs use's own PAW data, which differ from the ground state's."}, "notes": ["The gradients are for atoms at rest. Vzz is the tensor's principal value of largest size. A coupling is the size of eQVzz/h, for the isotope's tabulated quadrupole moment Q (Stone, IAEA, INDC(NDS)-0833, 2021).", "Spin–orbit coupling is left out, which can move the gradients at and beside Ir and Sn. In our tests it moved some heavy elements' by next to nothing, and Bi's in Bi₂Se₃ by over half."], "caution": "Some of these results are doubtful; see the notes after them.", "structure": {"cell": {"a": 7.523, "c": 4.237}, "sites": [["La", "3f", 0.4153, 0, 0], ["Rh", "2d", "1/3", "2/3", 0.5], ["Ir", "1a", 0, 0, 0], ["Sn", "3g", 0.7546, 0, 0.5]], "relaxed_in": "r²SCAN", "starting_structure": "a calculated one from the Open Quantum Materials Database"}, "values": {"sites": {"La": {"Vzz_1e21_V_per_m2": 9.29, "asymmetry": 0.49, "isotope": "139La", "quadrupole_coupling_size_MHz": 46.3, "highest_NQR_line_MHz": 9.67}, "Rh": {"Vzz_1e21_V_per_m2": 15.5, "asymmetry": 0.0}, "Ir": {"Vzz_1e21_V_per_m2": -1.3, "asymmetry": 0.0, "Vzz_axis": "along c", "isotope": "191Ir", "quadrupole_coupling_size_MHz": 25.6, "highest_NQR_line_MHz": 12.8}, "Sn": {"Vzz_1e21_V_per_m2": -8.06, "asymmetry": 0.55}}}, "ground_state": {"method": "r²SCAN", "program": "dft", "energy_above_hull_meV_per_atom": 2, "magnetic_order": "none"}, "notes_on_the_results": {"notes": ["By Löwdin's projections in the DFT code, Ir's d orbitals hold 8.10 electrons, and dxy + dx²−y² − (dxz + dyz)/2 − dz² is +0.13, with z along the axis of Vzz. These counts move charge from anions to cations, so they compare only between sites with like neighbours, and to about 0.03 electron. A positive imbalance makes Vzz more positive, but uneven p orbitals, which aren't counted, often outweigh it.", "The gradient at Ir is less sure than the known error says.", "At La, Rh and Sn, a coarser mesh of k-points may change the gradient by up to a quarter, or by 0.04 × 10²¹ V/m² where it is small."]}, "run_times": {"this_property": ["r²SCAN single point with electric field gradients (9 atoms, 2,299 k-points): 4.5 min on 4 vCPUs (Intel Xeon).", "r²SCAN single point with electric field gradients on a coarser k-mesh as a check (9 atoms, 1,215 k-points): 84 s on 4 vCPUs (Intel Xeon).", "r²SCAN single point (9 atoms, 588 k-points): 26 s on 4 vCPUs (AMD EPYC).", "Together these used 25 vCPU-minutes."]}}